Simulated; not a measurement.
{"formula": "CuAu3Zn2", "space_group": "Cmmm", "property": "Bader charges", "method": {"name": "r²SCAN, with Bader's analysis of the density", "program": "our DFT code", "known_error": "In our tests on over 100 crystals, our DFT code's and VASP's mean charges of an element differed by 0.01 e in the median, and by about 0.3 e at most, in perchlorates, where our DFT code's match a calculation with all the electrons."}, "notes": ["A Bader charge is not an oxidation state: in a salt it's usually smaller, and in an alloy it also counts how the atoms share the space.", "Our own script averages the atoms' charges, and gives any maximum of the density on a bond between two like atoms of a non-metal or metalloid to those atoms.", "Electrons between the atoms, as in an electride, count as an atom's unless the density has a maximum there.", "The values leave out spin–orbit coupling."], "values": {"mean_charges_e": {"Cu": 0.35, "Au": -0.55, "Zn": 0.64}, "mean_basin_volumes_Å3": {"Cu": 11.2, "Au": 19.3, "Zn": 11.1}}, "structure": {"cell": {"a": 4.425, "b": 13.269, "c": 6.216}, "sites": [["Cu", "4i", 0, 0.1674, 0], ["Au", "4k", 0, 0, 0.2474], ["Au", "8n", 0, 0.3324, 0.2477], ["Zn", "2b", 0.5, 0, 0], ["Zn", "2c", 0.5, 0, 0.5], ["Zn", "4j", 0, 0.1659, 0.5]], "relaxed_in": "r²SCAN", "starting_structure": "a calculated one from the Alexandria database"}, "ground_state": {"method": "r²SCAN", "program": "our DFT code", "energy_above_hull_meV_per_atom": 6, "magnetic_order": "none"}, "run_times": {"this_property": ["Our DFT code, r²SCAN single point with Bader charges (12 atoms, 480 k-points): 61 s on 4 vCPUs (AMD EPYC)."]}}